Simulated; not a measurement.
{"formula": "Tb3Cu3Sb4", "space_group": "I-43d", "property": "point defect", "of": {"defect": "Zr on Tb's site"}, "method": {"name": "DD-RSH-CAM supercell at one k-point, with the atoms held where r²SCAN left them after a search in PBEsol, and corrected for its size", "program": "VASP 6.6.1, with our DFT code for the band gap and the permittivities, and pydefect 0.10.1 for the correction", "known_error": "Seventeen donors' levels were 0.19 eV from measured ones on average, but the six deeper than 0.1 eV were 0.4 off and the worst 1.7."}, "notes": ["Only the nearest neighbours are listed, so longer bonds may be left out.", "A shallow level's depth isn't the hybrid's own, since the model takes its mass and permittivity from the study in r²SCAN.", "The remaining notes are on the crystal's structure and ground state.", "Tb is calculated as trivalent, with its 4f electrons held in the core, so their moment and levels are left out. Its PAW file is pslibrary's, regenerated with an added f projector that was set by agreement with VASP.", "With spin–orbit coupling a gap in r²SCAN is usually too narrow, so it needn't be nearer the real one than the gap without.", "The ground state's values with spin–orbit coupling are our DFT code's without it, plus the changes that VASP finds in r²SCAN, since our DFT code can't add it with our PAW files that hold 4f electrons in the core."], "caution": "Some of these results are doubtful; see the notes after them.", "values": {"host_band_gap_eV": 0.36, "stable_charges": [1, 0], "further_charges_may_be_stable": true, "transition_levels": [{"charges": "+1/0", "above_valence_band_eV": 0.36, "below_conduction_band_eV": 0.0, "kind": "shallow donor"}]}, "structure": {"cell": {"a": 9.564}, "sites": [["Tb", "12a", 0.375, 0, 0.25], ["Cu", "12b", 0.875, 0, 0.25], ["Sb", "16c", 0.0787, 0.0787, 0.0787]], "relaxed_in": "r²SCAN", "starting_structure": "a calculated one from the Materials Project"}, "ground_state": {"method": "r²SCAN", "program": "our DFT code", "energy_above_hull_meV_per_atom": 0, "magnetic_order_without_4f_moments": "none"}, "notes_on_the_results": {"notes": ["Charges from +1 to −1 were calculated, in a supercell of 60 atoms whose images lie 9.6 Å apart. There, at one mean-value k-point, away from Γ, VASP relaxed ten defect structures with PBEsol, and then, with r²SCAN, the best at each charge that the defect held. A relaxation stops, often at its first step in the second functional, once it is predicted to gain under 4 meV more in the first or 8 meV in the second, and that gain is counted. One that runs out of steps may have up to 50 meV left. The size correction (after Kumagai and Oba) uses a static permittivity of 27, from our DFT code's perturbation theory with r²SCAN. That functional gives this crystal a direct gap of only 0.46 eV, so the permittivity is a rough one, from a coarse k-mesh that avoids the points of high symmetry.", "VASP then ran DD-RSH-CAM on two of the defect's structures and on the perfect cell, with the atoms held. Those are the states that were stable in r²SCAN or might become so, with any other spin that lay lowest in PBEsol but that neither of the two could hold, and the hybrid hasn't tested any other charge. The valence-band top is the perfect cell's highest level, moved by r²SCAN's step from its k-point to the true top, and the gap of 0.4 eV is DD-RSH-CAM's by our DFT code. These values leave out spin–orbit coupling, which narrows the ground state's gap by 0.10 eV. The 4f electrons of Tb are held in the core, so any band edge, level or trapping that they would bring is left out. DD-RSH-CAM's share of exact exchange falls from 100% at short range to 4% at long range, which is the inverse of the crystal's electronic permittivity, and is half way between at 0.4 Å. In our tests DD-RSH-CAM gives Cu₂O its measured gap, but makes those of CuCl, CuBr and CuI 0.5 to 0.8 eV too wide.", "As the Fermi level rises through the gap, the defect's charge goes from +1 to 0. (+1/0) is shallow: no deeper state of its electron was found, and a hydrogen-like model with a calculated band mass of 0.27 free-electron masses binds it by under 0.01 eV. No negative state was found to be stable in the gap.", "Counting from the valence-band top, the study from r²SCAN's energies, in HSE06's gap of 0.6 eV, has (+1/0) shallow, under 0.01 eV from the conduction-band bottom by a hydrogen-like model.", "At a charge of +1, it has 4 Cu at 2.85 to 2.88 Å and 8 Sb at 3.23 to 3.33 Å, where Tb had 4 Cu at 2.93 Å and 8 Sb at 3.26 to 3.36 Å.", "Where Zr has a partly filled d or f shell, its levels are less sure, since its structures and spins come from semilocal functionals, and a hybrid too can misplace such a shell. At a charge of −1 the extra electrons spread widely from each of the search's usual starting structures that settled in PBEsol, whose conduction band lies too low. So four distorted starting structures were relaxed again at a k-point where that band lies 0.40 eV higher. None gave a settled structure with those electrons localised in the gap. A DX centre isn't ruled out.", "The remaining notes are on the crystal's structure and ground state.", "The ground state's band edges weren't searched for again with spin–orbit coupling, so its gap with that may be too wide.", "Without spin–orbit coupling, a narrow gap in r²SCAN of a compound of Sb, Te, Hg or Tl can be too wide as well as too narrow."]}, "run_times": {"this_property": ["Our DFT code, r²SCAN DFPT permittivity and Born charges with their ground state, 2 runs (20 atoms): 3.7 min (5×5×5 k-mesh, 10×10×10 k-mesh for the field's response in a reduced basis) and 4.4 min (3×3×3 k-mesh) on 16 vCPUs (AMD EPYC).", "Our DFT code, RPA@r²SCAN dielectric matrix at one q-point with its ground state (20 atoms, 1 k-point, 1,825 empty bands, 150 eV screening cutoff): 74 s on 16 vCPUs (Intel Xeon).", "Our DFT code, DD-RSH-CAM single point (20 atoms, 32 k-points): 2.6 min on 16 vCPUs (AMD EPYC).", "Our DFT code, DD-RSH-CAM's screened stand-in single point with band energies (20 atoms, 32 k-points, bands at 1 k-point): 2.3 min on 16 vCPUs (AMD EPYC).", "Our DFT code, r²SCAN single point (20 atoms, 3×3×3 k-mesh): 27 s on 4 vCPUs (Intel Xeon).", "Our DFT code, HSE06 single point with band energies (20 atoms, 32 k-points, bands at 1 k-point): 5.8 min on 16 vCPUs (Intel Xeon).", "Our DFT code, r²SCAN single point with band energies (20 atoms, 4×4×4 k-mesh, bands at 4 k-points): 62 s on 4 vCPUs (Intel Xeon).", "Our DFT code, r²SCAN DFPT Γ-point phonons with their ground state (20 atoms, 3×3×3 k-mesh): 13 min on 16 vCPUs (AMD EPYC).", "pydefect, finite-size charge corrections, 10 runs: 2 s each on 4 vCPUs, summing to 20 s.", "Its runs, timed or not, include those on the perfect crystal, and the semilocal search for the defect's structures."]}}